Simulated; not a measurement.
{"formula": "Al2Se3", "space_group": "Cc", "property": "point defect", "of": {"defect": "As on Se's site", "site": ["Se", "4a", 0.3628, 0.4112, 0.1152]}, "method": {"name": "HSE06 supercell at one k-point, with the atoms held where r²SCAN left them after a search in PBEsol, and corrected for its size", "program": "VASP 6.6.1, with our DFT code for the band gap and the permittivities, and pydefect 0.10.1 for the correction", "known_error": "Only two deep acceptors' levels were checked, which were 0.06 and 0.13 eV deeper than measured; it binds localised holes less deeply than our study in r²SCAN, by up to 2 eV in the widest gaps."}, "notes": ["Only the nearest neighbours are listed, so longer bonds may be left out.", "The remaining notes are on the crystal's structure and ground state.", "The gap in r²SCAN is typically 20 to 30% too narrow, by our tests."], "caution": "Some of these results are doubtful; see the notes after them.", "values": {"host_band_gap_eV": 2.89, "stable_charges": [0, -1], "further_charges_may_be_stable": true, "transition_levels": [{"charges": "0/-1", "above_valence_band_eV": 0.74, "below_conduction_band_eV": 2.15}]}, "structure": {"cell": {"a": 11.824, "b": 6.78, "c": 7.392, "beta": 121.09}, "sites": [["Al", "4a", 0, 0.0657, 0], ["Al", "4a", 0.1589, 0.4035, 0.4879], ["Se", "4a", 0.0292, 0.4139, 0.1035], ["Se", "4a", 0.2021, 0.0889, 0.6288], ["Se", "4a", 0.3628, 0.4112, 0.1152]], "relaxed_in": "r²SCAN", "starting_structure": "a measured one from the Crystallography Open Database"}, "ground_state": {"method": "r²SCAN", "program": "our DFT code", "energy_above_hull_meV_per_atom": 0, "magnetic_order": "none"}, "notes_on_the_results": {"notes": ["Charges from +3 to −1 were calculated, in a supercell of 50 atoms whose images lie 10.2 Å apart. There, at one mean-value k-point, away from Γ, VASP relaxed 21 defect structures with PBEsol, and then, with r²SCAN, the best at each charge that the defect held. A relaxation stops, often at its first step in the second functional, once it is predicted to gain under 4 meV more in the first or 8 meV in the second, and that gain is counted. One that runs out of steps may have up to 50 meV left. The size correction (after Kumagai and Oba) uses a static permittivity of 7.2 to 10.3 by axis. Of three sites it is on the one that is lowest at a charge of −1, by 0.00 and 0.81 eV in PBEsol. Its other charges were started only there, and on another site its levels may differ.", "VASP then ran HSE06 on four of the defect's structures and on the perfect cell, with the atoms held. Those are the states that were stable in r²SCAN or might become so, and the hybrid hasn't tested any other charge. The valence-band top is the perfect cell's highest level, moved by r²SCAN's step from its k-point to the true top, and the gap of 2.9 eV is HSE06's by our DFT code.", "As the Fermi level rises through the gap, the defect's charge goes from 0 to −1. (0/−1) lies 0.74 eV above the valence-band top and 2.15 eV below the conduction-band bottom. No positive state was found to be stable in the gap (but no starting structure put a second hole into the first one's distortion).", "Counting from the valence-band top, the study from r²SCAN's energies, in the same gap, has (0/−1) at 0.93 eV. That study's energy at a charge of 0 isn't plain r²SCAN's, whose self-interaction tends to spread a carrier. The trapped hole's energy is taken from its orbital, as calculated in the same structure without that carrier.", "At a charge of −1, it has 3 Al at 2.39 Å, where Se had 3 Al at 2.44 Å. At a charge of 0, with one unpaired electron and 70% of the atoms' spin on one As, it has 3 Al at 2.44 Å, where Se had 3 Al at 2.44 Å.", "With self-interaction taken out, the study in r²SCAN traps a hole 0.93 eV from the valence-band top, at a charge of 0. Methods can differ by half an eV or more on such a carrier, even on one structure.", "HSE06 often makes so wide a gap too narrow, by a few tenths of an eV or, in the widest, by over 2 eV, so levels may lie further from one edge or both than is given, and one just inside the true gap may be missed."]}, "run_times": {"this_property": ["Our DFT code, r²SCAN single point (10 atoms, 36 k-points): 8 s on 4 vCPUs (AMD EPYC).", "Our DFT code, HSE06 single point with band energies (10 atoms, 36 k-points, bands at 5 k-points): 94 s on 16 vCPUs (AMD EPYC).", "Our DFT code, r²SCAN single point with band energies (10 atoms, 75 k-points, bands at 4 k-points): 13 s on 4 vCPUs (AMD EPYC).", "Our DFT code, r²SCAN DFPT Γ-point phonons, permittivity and Born charges with their ground state (10 atoms, 60 k-points, further k-points of its own for the field's response): 46 s on 16 vCPUs (AMD EPYC).", "pydefect, finite-size charge corrections, 35 runs: 2 to 4 s each on 4 vCPUs (AMD EPYC), summing to 80 s.", "Its runs, timed or not, include those on the perfect crystal, and the semilocal search for the defect's structures."]}}